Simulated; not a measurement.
{"defect": "a vacancy of N", "passivant": "F", "place": "3.9 Å into the GaN from interface 1, the Ga face, (0001), of GaN under Si₃N₄", "stack": "Si₃N₄ on the polar faces of GaN", "series": ["the passivants of one N vacancy (at N104, a vacancy of N) in a stack of Si₃N₄ on the polar faces of GaN, by the passivant", "F at the N vacancy of GaN in a stack of Si₃N₄ on the polar faces of GaN, by its depth at interface 1, the Ga face, (0001), of GaN under Si₃N₄", "F, at the vacancy that N104 leaves in a stack of Si₃N₄ on the polar faces of Al₀.₂₅Ga₀.₇₅N, and in stacks of the same bonding, by the channel's share of Al"], "model": "The clean cell has 292 atoms and is 11.5 × 11.5 Å in the plane. It repeats 12 Å of GaN and 11 Å of amorphous Si₃N₄, with no vacuum. In the plane the GaN has r²SCAN's lattice constant (a = 3.184 Å). The film is one small network of about 3.0 g/cm³, which stands in for the glass. 10% of its atoms are H, which its band edges and permittivity leave out. Interface 1 has 13 Ga–N bonds to the film. Interface 2 has seven N–Si bonds to the film, with three threefold N atoms left unbonded to it. Both faces' bonding was chosen by counting electrons, to fill every bond and to offset the crystal's polarisation. In r²SCAN the highest filled level, which lies mostly on N in the film, is 0.4 eV over the channel's valence edge. The cell has one twofold N atom, five fourfold N atoms and one fivefold Si atom. The cell is one of 48 networks that were annealed by switching bonds under a model of springs, with 21 H atoms on chosen sorts of site. The learned potential PET-MAD relaxed the lowest, and r²SCAN chose among eight for a low energy, a clean gap, a small field in the channel and a usual density. The cell was aged until 47 anneals and pushes with PET-MAD proposed nothing that r²SCAN put 0.01 eV lower. r²SCAN then relaxed its atoms and its period. A real interface has many local structures, and this is only one.", "method": "Plane-wave PAW DFT in our DFT code, with waves that fade out about a cutoff of 510 eV and end at 561, the one k-point (¼, ¼, ¼) and 0.01 eV of Gaussian smearing. The meta-GGA r²SCAN and the screened hybrid HSE06 each relaxed all the atoms, at a fixed lattice. The learned potential PET-MAD, which knows no charge, relaxed 86 starts of the bare defect and 52 with the passivant, and proposed their forms. Rough neutral single points, and then the relaxed states' orbitals, suggested which charges could be stable with the Fermi level between about 0.0 and 3.5 eV on HSE06's scale below. No charge past ±4 was tried, nor past ±2 in a cell that differs from the clean one only by an O atom or an added H. r²SCAN relaxed the likeliest forms, and any that were built by rule, with the charge +3, +2, +1, 0, −1, −2, −3 or −4 when bare and +2, +1 or 0 with the passivant. In each charge that the bare defect or the passivated one held, it also relaxed any new form among the lowest two that another learned potential found from those forms and 32 or more distortions. For the bare and the passivated defect that search had two rounds, whose starts and forms are counted together, repeats included. The second had more and other distortions, and handed up to twice as many forms to r²SCAN. HSE06 relaxed the lowest of them, and further starts. Each charge's lowest state was then solved again with a free spin and a search for lower electronic states. A charge counts only if it stays at the defect, and its periodic images are removed by this study's own solution of Komsa and Pasquarello's model for layered dielectrics. The single points are only of the charges that HSE06 holds. So small a cell can't show a shallow level. A layer's band edges are calculated apart, in the same functional on a k-mesh, and lined up by the potential at its inner atoms. They are the bulk material's, and lack a thin layer's confinement, though a monolayer's are those of the lone sheet. A crystal's have r²SCAN's shift from spin–orbit coupling, which nothing else has, and a glass's lie in the tails of its bands. No energy has vibrations or temperature.", "known_errors": "Against 10 measured activation energies of H₂'s reaction with dangling bonds and of the H's loss, with zero-point terms, HSE06 was 0.35 eV off on average (16% of their size). That missed our marks, but beat predicting no change between like cases. The others' mean misses were: HISS 0.36 eV (17%), r²SCAN 0.39 eV (18%). At the Si and Ge of a channel, its barriers counted from H₂ in the gas were on average 0.33 eV too low (21%), and its energies to free an H atom 0.48 eV too high (18%). Some of the measured barriers count from H₂ dissolved in the oxide, which could move that first error by 0.1 eV (6%) either way. Those are all in Si, SiGe, SiC or SiO₂, and no other material's, passivant's or step's energy was checked. r²SCAN's anharmonic X–H stretches were on average 2.6% from 12 measured ones, some of them on free surfaces. That failed our check, as it did no better between like cases than predicting no change. Against 10 measured levels of dangling bonds at Si and SiC under SiO₂, HSE06 was 0.58 eV off on average (28% of the gap). That failed our check, as it did no better between like cases than predicting no change. On Si its +1/0 levels were on average 0.31 eV too low (28%), and its 0/−1 levels 0.13 eV too high (12%). On SiC those of a C adatom over a second-layer C, which may not be the measured centre, were 2.01 eV too high (62%). On the hollow site, which was tried afterwards, its +1/0 level was 0.43 eV too low (13%), and its 0/−1 level 0.92 eV too high (28%). Against 46 measured levels of main-group defects in bulk crystals, placed in the middle of such stacks' channels, HSE06 gave a value for 43, and was 0.13 eV off on average (7% of the gap). That missed our marks, but beat predicting no change between like cases. Against 24 measured levels of transition metals placed likewise, HSE06 was 0.18 eV off on average (13% of the gap). That passed our check. Against 9 measured levels in insulators, which are less surely assigned, HSE06 gave a value for 7, and was 0.54 eV off on average (8% of the insulator's calculated gap), mostly too low. That missed our marks, but beat predicting no change between like cases. Against 36 measured valence offsets at insulators, HSE06 was 0.73 eV off on average (36% of their size), mostly too low. That missed our marks, but beat predicting no change between like cases. HSE06's isotropic hyperfine couplings were a median of 22% from 9 measured ones. That missed our marks, but beat predicting no change between like cases. This stack's HSE06 barrier for holes from amorphous Si₃N₄ into GaN, at its (0001) face, is 0.10 eV (23%) over the median of 4 laboratories' measurements, which span 1.6 eV. This stack's HSE06 barrier for holes from GaN into amorphous Si₃N₄, at its (000-1) face, is 0.51 eV (11% of the latter layer's calculated gap) under the median of 2 laboratories' measurements. At the nitride's K centre (a dangling bond on Si with three N behind it), HSE06 had the neutral's spin on that Si, as measured, at 6 of 6 sites, and the measured negative U at 2 of 6 sites (with no value at 1). The mean of its two levels was 1.22 eV too low (27% of the gap). This is no independent check. A 4×4 k-mesh moved r²SCAN's formation energies of seven defects by up to 0.03 eV (about 1%) in a stack on Si that is 12 Å wide, and a Si vacancy's by 0.18 eV (about 5%) in one of 11 Å. The search for forms had one round unless the method says two, and it can miss a lower one, above all in a glass. After one round, a harder search put some charge over 0.1 eV lower in r²SCAN in 18 of 70 random defects, by 0.55 eV on average (19% of those formation energies) and up to 1.3. After two, a third round did so in 8 of 50 others, by 0.47 eV on average (23% of those formation energies) and up to 1.0. A state with fewer than two unpaired electrons had our DFT code's light search for lower electronic states, and its standard one lowered none of 180 such states. In 139 defects, VASP's r²SCAN levels on the same structures differed by 0.02 eV on average (0.8% of the first layer's HSE06 gap). In 73 cases drawn at random, a wider search from another seed found a passivated form over 0.1 eV lower in r²SCAN for 21, by up to 3.44 eV (74% of its binding energy). In 69 cases, VASP's r²SCAN binding energy on the same structures differed by 0.03 eV on average (0.5%).", "notes": ["The lone interstitial: In HSE06's charge +1 it brings the new bonds N5–Ga50, Ga50–F293 and N65–F293. In HSE06's charge −1 it brings the new bonds Ga50–F293, Ga51–F293 and Ga56–F293.", "In HSE06 the valence band of amorphous Si₃N₄ reaches into the gap of GaN, to 0.56 eV, so a level or a Fermi level under that lies in that band."], "conventions": "Edges, levels and orbitals count from each functional's own valence edge of GaN, where that layer comes nearest to the bare defect, though a lone interstitial inside that layer counts from the edge at its own place. A built-in field makes that edge vary with depth, which moves any energy that changes the charge. A binding energy is what it takes to remove the passivant, and a reaction energy is negative where passivation gives energy off. An energy at an edge or at mid-gap has the Fermi level there in GaN, and each defect in its lowest held charge. Atoms keep their numbers in the clean stack, added ones follow those, and z runs across the layers. Each near atom is at its periodic image nearest the defect, so a bond may cross the cell's edge. An IAO charge is an atom's charge in our DFT code's intrinsic atomic orbitals.", "band_edges_eV": {"HSE06": {"GaN": {"valence": 0.0, "conduction": 3.21}, "amorphous Si₃N₄": {"valence": 0.56, "conduction": 5.0}}, "HISS": {"GaN": {"valence": 0.0, "conduction": 4.06}, "amorphous Si₃N₄": {"valence": 0.45, "conduction": 5.73}}, "TASK": {"GaN": {"valence": 0.0, "conduction": 3.11}, "amorphous Si₃N₄": {"valence": 0.64, "conduction": 5.15}}, "r²SCAN": {"GaN": {"valence": 0.0, "conduction": 2.36}, "amorphous Si₃N₄": {"valence": 0.61, "conduction": 4.16}}, "G₀W₀ from HSE06, in the bulk crystal, on HSE06's scale, with no like correction to the defect's levels": {"known_error": "G₀W₀'s edges aren't shown to be better than the hybrids'. It has no vertex terms or vibrations, its gap of Si is 1.41 eV, or 26% over the 1.12 measured at room temperature, and a start from r²SCAN made seven crystals' gaps 6 to 15% narrower.", "GaN": {"valence": -0.8, "conduction": 3.11}}}, "binding_energy_eV": {"against a free F atom": {"with both in charge +2": {"HSE06": 6.2, "HISS": 6.48, "r²SCAN": 6.43}, "with both in charge +1": {"HSE06": 3.95, "HISS": 4.18, "r²SCAN": 4.28}, "with both in charge 0": {"HSE06": 4.38, "HISS": 4.66, "r²SCAN": 4.61}, "at the valence edge": {"HSE06": 5.68, "HISS": 5.57, "r²SCAN": 6.34}, "at mid-gap": {"HSE06": 5.01, "HISS": 5.29, "r²SCAN": 5.16}, "at the conduction edge": {"HSE06": 4.27, "HISS": 4.24, "r²SCAN": 4.61}}, "against interstitial F, as found at one place 4.9 Å into the GaN": {"at the valence edge, where HSE06 gives that the charge +1": {"HSE06": 4.81, "r²SCAN": 5.83}, "at mid-gap, where HSE06 gives that the charge −1": {"HSE06": 4.74, "r²SCAN": 4.38}, "at the conduction edge, where HSE06 gives that the charge −1": {"HSE06": 2.4, "r²SCAN": 2.65}}}, "reaction_energy_at_mid-gap_eV": {"exchanging atoms with F₂ molecules": {"HSE06": -4.23, "HISS": -4.64, "r²SCAN": -4.3}, "from HF, giving off 1/2 H₂": {"HSE06": -1.33, "HISS": -1.6, "r²SCAN": -1.49}}, "effect on the gap of GaN": {"bare, it has a deep level in the gap; with the passivant, it has a deep level in the gap": ["HSE06", "HISS", "TASK", "r²SCAN"]}, "lowest_held_charges_as_the_Fermi_level_rises_through_that_gap": {"bare": {"HSE06": ["+3", "+1", "0", "−1"], "HISS": ["+3", "+1", "0", "−1"], "TASK": ["+1", "0", "−1"], "r²SCAN": ["+1", "0"]}, "passivated": {"HSE06": ["+2", "0"], "HISS": ["+2", "0"], "TASK": ["+2", "0"], "r²SCAN": ["+2", "0"]}}, "charge_transition_levels_eV": {"bare": {"+3/+2, which are never the lowest together in HSE06": {"HSE06": 0.51, "HISS": 0.91, "TASK": 0.04, "r²SCAN": -0.06}, "+3/+1": {"HSE06": 0.47, "HISS": 0.87, "TASK": -0.05, "r²SCAN": -0.08}, "+2/+1, which are never the lowest together in HSE06": {"HSE06": 0.42, "HISS": 0.83, "TASK": -0.14, "r²SCAN": -0.09}, "+1/0": {"HSE06": 2.82, "HISS": 3.34, "TASK": 2.37, "r²SCAN": 2.16}, "0/−1": {"HSE06": 3.1, "HISS": 3.64, "TASK": 2.68, "r²SCAN": 2.51}}, "passivated": {"+2/+1, which are never the lowest together in HSE06": {"HSE06": 2.67, "HISS": 3.14, "TASK": 2.42, "r²SCAN": 2.06}, "+2/0": {"HSE06": 2.53, "HISS": 3.0, "TASK": 2.24, "r²SCAN": 1.95}, "+1/0, which are never the lowest together in HSE06": {"HSE06": 2.39, "HISS": 2.86, "TASK": 2.06, "r²SCAN": 1.84}}}, "agreement_of_the_functionals": {"spread_of_the_binding_energy_at_mid-gap": "0.28 eV, or 6% of HSE06's binding energy", "all_give_the_reaction_with_the_elements_one_sign": true}, "bare_at_mid-gap_in_HSE06": [{"charge": "+1", "net_spin_moment_mu_B": 0, "atoms": [{"atom": "Ga108", "bonds_angstrom": {"N123": 1.917, "N96": 1.926, "N103": 1.942}, "bond_angles_degrees": [106.7, 108.8, 110.4], "iao_charge": 0.66, "iao_charge_in_the_clean_stack": 0.85}, {"atom": "Ga118", "bonds_angstrom": {"N133": 1.91, "N102": 1.933, "N101": 1.934}, "bond_angles_degrees": [106.5, 109.6, 110.6], "iao_charge": 0.67, "iao_charge_in_the_clean_stack": 0.85}, {"atom": "Ga89", "bonds_angstrom": {"N73": 1.931, "N63": 1.932, "N75": 1.932}, "bond_angles_degrees": [109.2, 109.9, 110.0], "iao_charge": 0.68, "iao_charge_in_the_clean_stack": 0.85}, {"atom": "Ga120", "bonds_angstrom": {"N97": 1.898, "N105": 1.905, "N135": 1.951}, "bond_angles_degrees": [112.7, 116.3, 116.5], "iao_charge": 0.8, "iao_charge_in_the_clean_stack": 0.85}], "distances_across_the_defect_angstrom": {"Ga118–Ga89": 3.06, "Ga108–Ga89": 3.07, "Ga108–Ga118": 3.13, "Ga108–Ga120": 3.37, "Ga118–Ga120": 3.39, "Ga89–Ga120": 3.49}, "largest_move_of_a_host_atom_angstrom": {"within 5 Å": 0.23, "beyond": 0.03}, "localised_orbitals": [{"eV": -0.18, "spin": "both", "filling": 1.0, "share_on_the_near_atoms": 0.38, "largest_shares": {"Ga89": 0.06, "Ga108": 0.06, "Ga118": 0.06, "N243": 0.04}}, {"eV": 3.25, "spin": "both", "filling": 0.0, "share_on_the_near_atoms": 0.71, "largest_shares": {"Ga120": 0.26, "Ga89": 0.09, "N135": 0.07, "Ga118": 0.05}}, {"eV": 3.73, "spin": "both", "filling": 0.0, "share_on_the_near_atoms": 0.51, "largest_shares": {"Ga118": 0.14, "Ga108": 0.08, "Ga89": 0.06, "N96": 0.03}}, {"eV": 3.85, "spin": "both", "filling": 0.0, "share_on_the_near_atoms": 0.58, "largest_shares": {"Ga108": 0.18, "Ga89": 0.09, "Ga118": 0.06, "N123": 0.04}}], "included_correction_for_periodic_images_eV": 0.11}], "passivated_in_HSE06": [{"charge": "+2", "net_spin_moment_mu_B": 0, "atoms": [{"atom": "F293", "bonds_angstrom": {"Ga108": 2.147, "Ga118": 2.148, "Ga89": 2.195}, "bond_angles_degrees": [108.8, 109.5, 113.0], "iao_charge": -0.44}], "new_bonds_angstrom": {"Ga89–F293": 2.2, "Ga108–F293": 2.15, "Ga118–F293": 2.15}, "largest_move_of_a_host_atom_angstrom": {"within 5 Å": 0.39, "beyond": 0.06}, "included_correction_for_periodic_images_eV": 0.42, "near_atoms_angstrom": {"F293": [0.46, -0.72, -0.73], "Ga120": [1.0, 1.49, 0.24], "Ga118": [-1.52, -1.24, -0.06], "N133": [-1.27, -1.13, 1.79], "N105": [-0.41, 2.38, -0.65], "Ga149": [0.47, -0.61, 2.51], "N135": [0.93, 1.25, 2.14], "N102": [-2.64, 0.12, -0.72], "Ga108": [1.96, -2.09, -0.04], "Ga119": [-2.19, 1.89, -0.02], "Ga89": [0.47, -0.67, -2.93], "N123": [1.79, -1.88, 1.81], "N97": [2.66, 1.62, -0.63], "N134": [-2.2, 1.88, 1.94], "N101": [-1.75, -2.97, -0.75], "Ga90": [-0.42, 2.39, -2.63], "N75": [0.9, 1.12, -3.29]}}, {"charge": "+1", "net_spin_moment_mu_B": 1, "atoms": [{"atom": "F293", "bonds_angstrom": {"Ga89": 2.011, "Ga118": 2.063, "Ga108": 2.066}, "bond_angles_degrees": [116.9, 119.6, 120.1], "iao_charge": -0.42}, {"atom": "Ga120", "bonds_angstrom": {"N97": 1.954, "N105": 1.964, "N135": 2.017}, "bond_angles_degrees": [107.7, 115.3, 115.3], "iao_charge": 0.62, "iao_charge_in_the_clean_stack": 0.85}], "new_bonds_angstrom": {"Ga89–F293": 2.01, "Ga108–F293": 2.07, "Ga118–F293": 2.06}, "largest_move_of_a_host_atom_angstrom": {"within 5 Å": 0.32, "beyond": 0.1}, "hirshfeld_spins": {"Ga120": 0.35, "N135": 0.08, "F293": 0.07, "N97": 0.06}, "hyperfine_couplings_MHz": [{"atom": "Ga120", "isotope": "Ga-69", "isotropic": 2086.6, "principal_values": [1997.8, 1999.5, 2262.4]}, {"atom": "F293", "isotope": "F-19", "isotropic": 1063.6, "principal_values": [992.9, 996.4, 1201.7]}, {"atom": "N135", "isotope": "N-14", "isotropic": 48.0, "principal_values": [44.4, 44.8, 54.9]}, {"atom": "N97", "isotope": "N-14", "isotropic": 25.9, "principal_values": [22.7, 22.8, 32.2]}], "localised_orbitals": [{"eV": 1.82, "spin": "up", "filling": 1.0, "share_on_the_near_atoms": 0.58, "largest_shares": {"Ga120": 0.33, "F293": 0.1, "N135": 0.09, "N97": 0.07}}, {"eV": 3.29, "spin": "down", "filling": 0.0, "share_on_the_near_atoms": 0.47, "largest_shares": {"Ga120": 0.19, "F293": 0.08, "N135": 0.05, "N97": 0.04}}], "included_correction_for_periodic_images_eV": 0.11}, {"charge": "0", "net_spin_moment_mu_B": 0, "atoms": [{"atom": "F293", "bonds_angstrom": {"Ga120": 1.866, "Ga118": 1.947}, "bond_angles_degrees": [158.5], "iao_charge": -0.46}], "new_bonds_angstrom": {"Ga89–Ga108": 2.66, "Ga118–F293": 1.95, "Ga120–F293": 1.87}, "largest_move_of_a_host_atom_angstrom": {"within 5 Å": 0.47, "beyond": 0.08}, "localised_orbitals": [{"eV": 1.21, "spin": "both", "filling": 1.0, "share_on_the_near_atoms": 0.6, "largest_shares": {"Ga89": 0.22, "Ga108": 0.2, "N63": 0.09, "F293": 0.08}}], "included_correction_for_periodic_images_eV": 0.0}], "higher_forms_with_the_passivant": {"charge +1": {"r²SCAN": [{"eV_higher": 0.24, "net_spin_moment_mu_B": 1, "new_bonds_angstrom": {"Ga108–F293": 2.01, "Ga120–F293": 1.96}}]}, "charge 0": {"HSE06": [{"eV_higher": 0.2, "net_spin_moment_mu_B": 0, "new_bonds_angstrom": {"Ga89–F293": 1.92, "Ga108–F293": 2.17, "Ga118–F293": 1.96}}], "r²SCAN": [{"eV_higher": 0.19, "net_spin_moment_mu_B": 0, "new_bonds_angstrom": {"Ga89–F293": 1.92, "Ga108–Ga120": 2.86, "Ga108–F293": 2.15, "Ga118–F293": 1.96}}]}}, "run_times": ["r²SCAN relaxation in our DFT code, 38 runs (291 to 293 atoms): 60 to 1,119 s each on 16 vCPUs (AMD EPYC, AMD EPYC 9755, Intel Xeon).", "search of the defect's forms with the learned potential PET-MAD, 6 runs (291 to 293 atoms): 235 to 578 s each on 16 vCPUs (AMD EPYC, Intel Xeon).", "r²SCAN single point with a search for lower states in our DFT code, 6 runs (291 to 292 atoms): 124 to 354 s each on 16 vCPUs (AMD EPYC, Intel Xeon).", "r²SCAN rough single points on the proposed forms in our DFT code, 17 runs (291 to 293 atoms): 49 to 373 s each on 16 vCPUs (AMD EPYC, Intel Xeon, Intel Xeon 6975P-C).", "relaxations with a learned potential, and not DFT, 22 runs (291 to 293 atoms): 5 to 17 s each on one shared H100.", "HSE06 relaxation in our DFT code, 4 runs (291 to 292 atoms): 358 to 760 s each on 16 vCPUs (AMD EPYC, Intel Xeon).", "HSE06 single point with a search for lower states in our DFT code, 4 runs (292 to 293 atoms): 599 to 1,393 s each on 32 vCPUs (AMD EPYC, Intel Xeon).", "HSE06 relaxation in our DFT code, 2 runs (291 atoms): 398 to 418 s each on 32 vCPUs (AMD EPYC).", "HSE06 relaxation in our DFT code (291 atoms): 30 s on one H200.", "HSE06 single point with a search for lower states in our DFT code, 5 runs (291 atoms): 35 to 48 s each on one H200.", "HISS single point with a search for lower states in our DFT code, 5 runs (291 atoms): 50 to 70 s each on one H200.", "HISS single point with a search for lower states in our DFT code (292 atoms): 620 s on 32 vCPUs (AMD EPYC).", "TASK single point with a search for lower states in our DFT code, 6 runs (291 to 292 atoms): 135 to 567 s each on 16 vCPUs (AMD EPYC, Intel Xeon).", "r²SCAN relaxation in our DFT code, 24 runs (292 to 293 atoms): 12 to 30 s each on one H100.", "r²SCAN single point with a search for lower states in our DFT code, 6 runs (292 to 293 atoms): 13 to 27 s each on one H100.", "HSE06 relaxation in our DFT code, 7 runs (292 to 293 atoms): 17 to 28 s each on one H100.", "HSE06 single point with a search for lower states in our DFT code, 3 runs (292 atoms): 39 to 77 s each on one H100.", "HISS single point with a search for lower states in our DFT code, 3 runs (292 atoms): 54 to 67 s each on one H100.", "TASK single point with a search for lower states in our DFT code, 3 runs (292 atoms): 13 to 23 s each on one H100."]}